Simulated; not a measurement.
{"step": "SiCl4* → SiCl3* + Cl*", "covered_by": "N(CH3)2*, 5 in the cell, or 4.0 a nm²", "face": "tetragonal MoSi₂(112)", "about": "Part of a network of reactions for the thermal atomic layer deposition of MoSi2 on itself. The slab was cut from the crystal at rev-vdW-DF2's lattice (a = 3.215, c = 7.867 Å), and is 8.3 Å thick, with its lowest 57% of atoms held and Si outermost. In rev-vdW-DF2 it had the lowest surface energy of 19 endings of 9 low-index faces that aren't polar, each in its smallest cell, at chemical potentials midway between those of the film's equilibria with its two neighbouring solids. In rev-vdW-DF2's tests of this slab with Cl, CO and an adatom, a finer k-mesh than the energies' moved an energy of adsorption by up to 0.02 eV (1.8%), a wider cell (where the site was the same) by 0.03 eV (2.3%), and more held layers by 0.09 eV (7.4%), where the percentages are of those energies' mean size. Its outer atoms shift off their symmetric places, in patterns that lie within 0.02 eV a cell of one another. The film is taken to be this form of the crystal, though it may grow in another, or be amorphous.", "method": "Plane-wave PAW DFT in our DFT code. rev-vdW-DF2 made the structures and vibrations, from starts that learned potentials proposed, and r²SCAN+rVV10, optB88-vdW and RPBE are single points on those structures. optB88-vdW is close kin to rev-vdW-DF2, so their agreement shows little. RPBE has no dispersion, so it binds large fragments too weakly, to the slab and to each other. A star marks what is adsorbed. Energies are electronic, with no zero-point energy unless they say so. PET-MAD ran with D3 dispersion. The slab is Mo24Si60, with its lowest 48 atoms held, in a cell of 1.24 nm² by 30 Å, with a dipole correction. Its k-mesh is 2×2 shifted for structures and 3×3 for energies, which are extrapolated from a Gaussian smearing of 0.2 eV. Each energy had a search for lower electronic states. rev-vdW-DF2's also tested for a magnet, and the other methods have spin only where it found one. In a bond or a structure the slab's atoms are marked (s) and the layer's (l), and z is from the slab's highest atom under the layer alone. Atoms count as bonded within 1.22 times the sum of their covalent radii plus 0.1 Å, and hollows of different stacking aren't told apart. Wavenumbers are with the slab held still, so by the reduced mass the stretch of a bond to one of its atoms is too low, by up to about half where that atom is much the lighter. The layer is held still too, so the stretch of a heavy atom's bond to one of its light atoms can be several times too low. The layer's copies are spectators, and whatever the equation names is added to them. Every structure has that same count, which stay whole on the slab but are arranged anew, and its energy is taken against the layer alone, as its own search arranged it, which needn't be the lowest way. What is added can squeeze the spectators into the rest of a small cell, which can cost more than on a wide face at this coverage. Only a metal atom that is added, bare or in a complex, may bond to spectators, and not if one of its ligands is their like. Any other bond to one counts as another species, and so as another step. Whether such a layer would form, or last at a process's temperature, isn't tested here. Each reactant and product is at its lowest found, in a cell of its own with the whole layer. But SiCl4* was sought by landing the free molecule, so a lower form may lie behind a barrier. A path may pass through such a form, and the values still count from the given one.", "the_layer_alone_in_rev-vdW-DF2": {"copies_by_their_bonds": {"N to 1 Si": 5}}, "search": "The learned potential PET-MAD began 18 scans and 40 guesses with the bonds half made, tried tops in 64 further arrangements of the spectators, and refined the lowest. DFT tried 4 of its lowest paths, and a lower one may exist. Moves between sites, of the spectators too, are taken to be faster than the step.", "known_errors": ["Against 15 barriers of small molecules on Ru, Rh, Ir and NiAl, derived from measurements (three are those of functionals that match molecular beams, one of them RPBE), the mean absolute error was 0.41 eV (46% of the mean size) in rev-vdW-DF2, 0.50 (55%) in r²SCAN+rVV10, 0.35 (39%) in optB88-vdW and 0.16 (18%) in RPBE. On average rev-vdW-DF2 put the 7 from the gas 0.56 eV (77%) too low, the 5 splittings on the surface 0.29 eV (31%) too low and the 3 recombinations 0.28 eV (22%) too high. In rev-vdW-DF2, 29 differences between them of over 0.2 eV (0.87 on average) were 58% off, and 86% had the right sign. So rev-vdW-DF2 missed our pass mark (0.2 eV and 25%, with differences under 50% off and 85% right in sign). RPBE met it. Trends between faces are barely tested. No measured case had a halogen, a precursor or a large ligand, or was on Mo or a silicide.", "That check is of clean faces. Among spectators only two values were checked, water's binding among O on Ru and CO's barrier to burning among O on Rh (with 0.44 of a layer, against the measured 0.5), and the mean absolute error was 0.18 eV (20% of the mean size) in rev-vdW-DF2, 0.33 (37%) in r²SCAN+rVV10, 0.18 (21%) in optB88-vdW and 0.27 (30%) in RPBE. These are too few for a pass.", "A lower arrangement may exist. A fragment that is no step's reactant has seldom had such a start.", "Of 161 random states and tops on covered faces, a search twice as long from another seed found one lower by over 0.1 eV for 29 (18%), by 1.12 eV at most, and only a higher one for 25. It found one for 1 of the 2 that had none.", "In 14 random cases with no spin in the narrower cells, VASP's r²SCAN+rVV10 gave the saddles' heights over their two ends within 0.008 eV of this program's on average (1.0% of their mean size), and 0.04 eV at worst."], "outcome": "The top is a saddle that was converged on DFT's forces, with a negative curvature along its mode. DFT relaxations from its two sides gave the structures before and after it. Those could stop at 0.05 eV/Å, so either may be a shelf and no true minimum.", "top_above_the_reactants_eV": {"covered": {"rev-vdW-DF2": 0.89, "r²SCAN+rVV10": 1.07, "optB88-vdW": 0.84, "RPBE": 1.15, "range": "0.31 eV, 31% of their mean size (0.23 eV without RPBE)"}, "clean": {"r²SCAN+rVV10": 0.95, "optB88-vdW": 0.87, "RPBE": 1.13}}, "top_above_the_free_molecule_eV": {"covered": {"rev-vdW-DF2": 0.52, "r²SCAN+rVV10": 0.65, "optB88-vdW": 0.32, "RPBE": 1.46, "range": "1.14 eV, 155% of their mean size (0.33 eV without RPBE)", "signs": "agree"}, "clean": {"r²SCAN+rVV10": 0.53, "optB88-vdW": 0.36, "RPBE": 1.36}}, "rates": {"about": "By transition-state theory, at kT/h over the highest in free energy of the top and the two sides, with no tunnelling, diffusion or count of equivalent paths. Where two fragments meet, a constant is per site, and is to be multiplied by both coverages. The adsorbate's atoms vibrate harmonically on a rigid slab, with imaginary modes and those under 50 cm⁻¹ raised to that, which understates the entropy of what is loosely bound. They leave out the layer's own vibrations and the entropy of its arrangements. The products apart have no energy here, so no rise to them is counted.", "°C": [200, 300, 400], "forward": {"rev-vdW-DF2_zero_point_change_to_the_top_eV": -0.05, "rev-vdW-DF2_prefactor_over_the_top_at_300_°C_per_s": "1.2e+13", "log10_rate_constant_per_s": {"rev-vdW-DF2": [4.1, 5.7, 6.9], "r²SCAN+rVV10": [2.2, 4.1, 5.5], "optB88-vdW": [4.6, 6.1, 7.2], "RPBE": [1.3, 3.4, 4.9], "range": [3.3, 2.7, 2.3], "range_without_RPBE": [2.4, 2.0, 1.7]}}, "from_the_gas": {"about": "Of an ideal gas that is trapped at every collision, and then either leaves or takes this step, on 15 sites a nm². It assumes a free way to where the path begins, which may be a ready hole in the layer, so the real chance may be orders of magnitude lower.", "collisions_per_site_and_s_at_10_Pa": [6200.0, 5600.0, 5200.0], "log10_chance_per_collision_if_the_way_in_is_free": {"rev-vdW-DF2": [-8.4, -7.2, -6.4], "r²SCAN+rVV10": [-9.8, -8.4, -7.4], "optB88-vdW": [-6.2, -5.4, -4.8], "RPBE": [-18.3, -15.5, -13.4], "range": [12.1, 10.1, 8.6], "range_without_RPBE": [3.6, 3.0, 2.6]}}}, "in_rev-vdW-DF2": {"apart": {"SiCl4*": "it lies clear of the slab", "Cl*": "Cl to 1 Si"}, "along_the_path": {"before": {"eV_against_the_top_on_the_structures_mesh": -0.85, "parting_Si2–Cl4_Å": 2.03, "bonded": "it lies clear of the slab"}, "top": {"eV_against_the_top_on_the_structures_mesh": 0.0, "parting_Si2–Cl4_Å": 2.73, "bonded": "Cl to 1 Si"}, "after": {"eV_against_the_top_on_the_structures_mesh": -0.01, "parting_Si2–Cl4_Å": 3.05, "bonded": "Cl to 1 Si"}}, "at_the_top": {"bonds_to_the_slab_Å": {"Cl4–Si(s)": [2.26]}, "own_bonds_Å": {"Cl1–Si2": 2.09, "Si2–Cl3": 2.1, "Si2–Cl5": 2.1}, "bader_charge_e": -0.75, "bader_charges_e": {"Cl1": -0.71, "Si2": 2.06, "Cl3": -0.71, "Cl4": -0.66, "Cl5": -0.72}, "work_function_eV": {"the_layer_alone": 3.76, "with_it": 4.82}, "moment_of_the_cell_μB": 0.69, "wavenumbers_cm-1": "82i 11 25 29 36 45 97 119 140 147 152 217 387 500 506", "to_the_nearest_spectators_Å": ["Cl4–H(l) 2.68", "Cl4–H(l) 2.76", "Cl4–H(l) 2.78"], "structure_Å": "Cl1 0.00 0.00 5.79; Si2 -1.32 -1.30 4.83; Cl3 -1.21 -3.14 5.82; Cl4 -0.95 -1.10 2.13; Cl5 -3.25 -0.55 5.17; Si(s) -1.15 -0.96 -0.12; H(l) -2.65 0.97 2.30; H(l) -3.38 -2.38 1.89; H(l) 0.05 -3.55 2.95"}}, "notes": ["In RPBE the reactant lies above the free molecule at this structure, so barriers and rates from that state mean little there."], "doubts": ["Some of these results are doubtful; see the notes after them."], "notes_on_the_results": {"doubts": ["Past the top one product has yet to bond to the surface. DFT didn't follow the rest of the way, so the barrier may be too low."]}, "run_times": ["a search for a fragment's layers with the learned potential PET-MAD (165 atoms): 3,953 s on 16 vCPUs (AMD EPYC).", "anneals by molecular dynamics, and relaxations with a learned potential, and not DFT (129 atoms): 100 s on one shared H100.", "relaxations with a learned potential, and not DFT (129 atoms): 2 s on one shared H100.", "rev-vdW-DF2 relaxation of a slab in our DFT code, 4 runs (129 atoms): 160 to 220 s each on 16 vCPUs (AMD EPYC).", "rev-vdW-DF2 single point on a slab in our DFT code, with a search for lower electronic states, 4 runs (129 to 134 atoms): 21 to 1,069 s each on 16 vCPUs (AMD EPYC, Intel Xeon).", "a search for a fragment's poses with the learned potential PET-MAD (89 atoms): 481 s on 16 vCPUs (AMD EPYC).", "a search for a step's saddles with the learned potential PET-MAD, 2 runs (89 to 134 atoms): 1,391 to 2,841 s each on 16 vCPUs (AMD EPYC).", "a search for a fragment's poses among spectators with the learned potential PET-MAD (134 atoms): 577 s on 16 vCPUs (AMD EPYC).", "rev-vdW-DF2 search for a saddle and its ends in our DFT code, with the learned potential PET-MAD choosing the steps, 2 runs (134 atoms): 5,094 to 5,781 s each on 16 vCPUs (Intel Xeon).", "r²SCAN+rVV10 single point on a slab in our DFT code, with a search for lower electronic states (129 atoms): 206 s on 16 vCPUs (Intel Xeon).", "optB88-vdW single point on a slab in our DFT code, with a search for lower electronic states (129 atoms): 72 s on 16 vCPUs (AMD EPYC).", "RPBE single point on a slab in our DFT code, with a search for lower electronic states (129 atoms): 71 s on 16 vCPUs (Intel Xeon).", "r²SCAN+rVV10 single point on a slab in our DFT code, with a search for lower electronic states, 2 runs (134 atoms): 375 to 437 s each on 32 vCPUs (AMD EPYC, Intel Xeon).", "optB88-vdW single point on a slab in our DFT code, with a search for lower electronic states, 2 runs (134 atoms): 172 to 208 s each on 32 vCPUs (AMD EPYC).", "RPBE single point on a slab in our DFT code, with a search for lower electronic states, 2 runs (134 atoms): 225 to 234 s each on 32 vCPUs (Intel Xeon).", "rev-vdW-DF2 force constants of an adsorbate by finite differences in our DFT code, 2 runs (134 atoms): 577 to 1,717 s each on 16 vCPUs (AMD EPYC, Intel Xeon).", "rev-vdW-DF2 single point on a slab in our DFT code, with a search for lower electronic states (134 atoms): 446 s on 32 vCPUs (AMD EPYC)."]}